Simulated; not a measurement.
{"formula": "Mg4Cu2In3", "space_group": "C2/m", "property": "optical response and colour of a metal", "method": {"name": "r²SCAN", "program": "dft", "known_error": "In our tests on 21 metals, its reflectance near 633 nm missed the measured one by 4 percentage points in the median, but by 19 to 28 in copper, TiN and AuAl₂, and in an earlier test by 38 in VN."}, "notes": ["The spectrum is that of independent particles, without local fields or spin–orbit coupling. The free electrons' damping isn't calculated, but taken as 0.1 eV. The transitions between bands are smeared by 0.1 eV, and their lifetimes, which would smooth peaks and dips, are left out.", "A reflectance is a flat surface's at normal incidence, and the colour is that of its mirror reflection in daylight. They and ε are means over polarisations. The film is free-standing and has that mean ε, and the sunlight is AM1.5G. The sphere is far smaller than the wavelength, and a value for a range is a mean over photon energy. The dip is the lowest clear local minimum from 390 to 750 nm, and its place is only rough.", "r²SCAN puts the filled d bands of Cu too high, so any transitions from them begin too low, in a true metal by some tenths of an eV.", "The lowest plasmon is taken as the first energy at which ε₁ rises through zero with an ε₂ under 2, or under 5 if that zero is sharp. The strongest peak of energy loss can lie far higher. Over 8 eV ε₁ often grazes zero, so the plasmon can be many eV wide, and another zero could have counted. Its energy hasn't been tested against measurement."], "structure": {"cell": {"a": 14.016, "b": 4.438, "c": 5.806, "beta": 93.43}, "sites": [["Mg", "4i", 0.2131, 0, 0.1539], ["Mg", "4i", 0.4143, 0, 0.65], ["Cu", "4i", 0.4062, 0, 0.1269], ["In", "2a", 0, 0, 0], ["In", "4i", 0.1563, 0, 0.6477]], "relaxed_in": "r²SCAN", "starting_structure": "a calculated one from the Alexandria database"}, "values": {"unscreened_plasma_energy_of_free_electrons_eV": 6.32, "least_unscreened_plasma_energy_over_polarisations_eV": 5.42, "polarisation_of_plasmon_and_onset": "in the direction in which the crystal conducts best", "lowest_plasmon_eV": 11.8, "interband_onset_eV": null, "reflectance_percent": {"450 nm": 76, "550 nm": 73, "633 nm": 71, "650 nm": 71}, "permittivity_at_633_nm": {"ε1": -17, "ε2": 29}, "dip_in_reflectance": {"wavelength_nm": 740, "reflectance_percent": 70}, "interband_ε2": {"0.5 eV": 86, "0.75 eV": 66, "1 eV": 47, "1.25 eV": 34, "1.5 eV": 29, "2 eV": 27, "3 eV": 9.5, "5 eV": 2.4}, "plasmonic_quality_−ε1/ε2_at_633_nm": 0.6, "colour_CIELAB": {"L*": 88, "a*": 0, "b*": -3, "C*": 3}, "sunlight_absorbed_by_an_opaque_piece_percent": 24, "daylight_through_a_10_nm_film_percent": 14, "width_of_hyperbolic_range_eV": 0.0, "absorption_of_a_small_sphere_in_water_um2_per_um3": {"400 to 700 nm": 9.3, "700 to 1350 nm": 3.3}, "mean_interband_ε2_from_800_to_2500_nm": 49}, "ground_state": {"method": "r²SCAN", "program": "dft", "energy_above_hull_meV_per_atom": 52, "magnetic_order": "none"}, "notes_on_the_results": {"notes": ["The free electrons' plasma energy is 6.32 eV (6.8 at 36° from c, 6.6 along b and 5.4 at 32° from a). The plasmon is given for light polarised in the direction in which the crystal conducts best. With the transitions between bands, the lowest plasmon lies at 11.80 eV, where that polarisation's ε₁ rises through zero and ε₂, with the free electrons' part, is 0.39.", "For light polarised in the direction in which the crystal conducts best, the ε₂ of the transitions between bands is already over 1 at 0.3 eV, the lowest energy that is looked at, so no onset is given. A clear window, in which it stays under 1 just above the plasmon, is looked for only where the plasmon lies under 5 eV.", "At 633 nm, depending on the polarisation, the reflectance runs from 67 to 77%, a contrast of 10 points.", "The absorption of a small sphere of it in water has no strong, clear peak between 0.5 and 5 eV, but rises to 159 μm² per μm³ by 5 eV. The sphere's plasmon needs ε₁ near −3.5 and a small ε₂."]}, "run_times": {"this_property": ["r²SCAN single point with independent-particle optics (9 atoms, 360 k-points, 180-point k-mesh for the optics, 113 bands, k·p interpolation between the k-points): 2.1 min on 4 vCPUs (AMD EPYC)."]}}